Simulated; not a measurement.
{"formula": "Sr3YCrO6", "space_group": "R-3c", "property": "altermagnetism and spin splitting", "method": {"name": "r²SCAN+U (U = 1 eV on Cr)", "program": "dft", "known_error": "Its classing of a given order agreed with a second analysis for all 137 antiferromagnets in our tests, and r²SCAN overstated the largest splitting by 40% in the one metal that we set against photoemission (Yang et al., arXiv:2405.12575)."}, "notes": ["These values belong to the calculated collinear order, which may well not be the real one, and another order would have others.", "The remaining notes are on the crystal's structure and ground state.", "In our tests on oxides, the gap in r²SCAN with a U missed measured ones by 0.5 eV on average, and was about as often too wide as too narrow.", "r²SCAN+U can choose the wrong magnetic order, or give one to a crystal that really has none."], "structure": {"cell": {"a": 9.762, "c": 11.304}, "sites": [["Sr", "18e", 0.3664, 0, 0.25], ["Y", "6a", 0, 0, 0.25], ["Cr", "6b", 0, 0, 0], ["O", "36f", 0.021, 0.1746, 0.3906]], "relaxed_in": "r²SCAN+U (U = 1 eV on Cr)", "starting_structure": "a guess, made by putting other elements into a known structure and scaling its cell"}, "values": {"is_altermagnet": true, "largest_spin_moment_within_a_sphere_μB": 2.42, "wave_type": "g", "mean_splitting_in_the_top_1_eV_of_filled_states_eV": 0.003, "mean_splitting_in_the_bottom_1_eV_of_empty_states_eV": 0.011, "largest_splitting_in_those_filled_states_eV": 0.017, "is_clearly_below_other_sorts_of_order": false, "best_other_order_less_best_altermagnet_meV_per_magnetic_atom": 0.4}, "ground_state": {"method": "r²SCAN+U", "program": "dft", "energy_above_hull_meV_per_atom": 0, "magnetic_order": "antiferromagnetic"}, "notes_on_the_results": {"notes": ["In the calculated order, spins are opposed in all of the Cr–Cr pairs at 5.65 Å and in all at 5.94 Å. The real crystal's pattern can be another.", "It is an altermagnet, of g-wave type. No translation or inversion takes one spin's atoms to the other's, but a twofold rotation does. So the two spins' bands are split, with a sign that changes across four surfaces through Γ. Of the orders that were searched, the best that isn't an altermagnet lies within 0.5 meV per Cr of it, which is too close to rank. That compares the best order of each sort on the structure and k-points of the search's rougher runs, and so leaves out what each gains by relaxing. An order that alternates from cell to cell is no altermagnet. For each of the 3 distinct ways to double the cell, the one that is most like this order was also run, with no atom moved from this order's own relaxed structure. The lowest of those, which alternates across the (021) planes, lies 1.9 meV per Cr higher. The energy that is given for the best other order counts the lowest of the doubled cells too.", "The splittings leave out spin–orbit coupling, and are between each band and the same band of the other spin at its k-point. A mean splitting is over a mesh of 251 k-points that is skewed to keep off the planes where symmetry allows no splitting. The largest splitting found in the top 1 eV of the filled states is 0.017 eV, between −0.15 and −0.13 eV from the valence top, at a point near k = (0.54, 0.22, 0.12). Bands are paired in order of energy, which understates a splitting where they cross. Here k is in the reciprocal axes of the conventional cell."]}, "run_times": {"this_property": ["r²SCAN+U single point with band energies (22 atoms, 128 k-points, bands at 125 k-points, spin-polarised): 35 s on 16 vCPUs (AMD EPYC).", "r²SCAN+U single point, 4 runs (spin-polarised): from 12 s (22 atoms, 128 k-points) to 72 s (44 atoms, 64 k-points) on 16 vCPUs (AMD EPYC), summing to 3.0 min.", "Together these used 57 vCPU-minutes."]}}